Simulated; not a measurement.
{"formula": "Ba2Pd6ZnB", "space_group": "R-3m", "property": "plasma frequency and Fermi velocity", "method": {"name": "r²SCAN", "program": "The DFT code and BoltzTraP2 26.3.1", "known_error": "In our tests on 28 metals, its plasma frequencies missed the measured ones by 13% in the median and were mostly too high, most of all in the magnets Fe and FeSn, at 1.7 and 2.6 times the measured."}, "notes": ["BoltzTraP2 interpolated the bands from 299 irreducible k-points. The sums over the Fermi surface are at 300 K, without spin–orbit coupling. The plasma frequency is Drude's, unscreened. All electrons are taken to have one mean free path λ, which isn't calculated. Correlations that make electrons heavier are left out."], "structure": {"cell": {"a": 5.935, "c": 19.138}, "sites": [["Ba", "6c", 0, 0, 0.2786], ["Pd", "18h", 0.1576, 0.8424, 0.1087], ["Zn", "3a", 0, 0, 0], ["B", "3b", 0, 0, 0.5]], "relaxed_in": "r²SCAN", "starting_structure": "a calculated one from the Alexandria database"}, "values": {"plasma_frequency_eV": 3.15, "rms_fermi_velocity_1e5_m_per_s": 4.81, "resistivity_times_mean_free_path_1e-16_ohm_m2": 25.0, "lowest_plasma_frequency_eV": 2.96, "highest_plasma_frequency_eV": 3.25, "resistivity_times_mean_free_path_along_best_axis_1e-16_ohm_m2": 24.5, "resistivity_times_mean_free_path_along_worst_axis_1e-16_ohm_m2": 26.0}, "ground_state": {"method": "r²SCAN", "program": "dft", "energy_above_hull_meV_per_atom": 44, "magnetic_order": "none"}, "notes_on_the_results": {"notes": ["The plasma frequency is 3.25 eV in the ab plane and 2.96 along c, with a root mean square of 3.15. On their own k-mesh, these sums have 0.32 states per eV and atom at the Fermi level.", "The resistivity times λ is 24.5 × 10⁻¹⁶ Ω m² in the ab plane and 26.0 along c, with a harmonic mean of 25.0."]}, "run_times": {"this_property": ["r²SCAN single point with band energies (10 atoms, 245 k-points, bands at 49 k-points): 19 s on 4 vCPUs (AMD EPYC).", "r²SCAN single point with band energies, 4 runs (10 atoms, 245 k-points): from 12 s (bands at 146 k-points) to 23 s (bands at 320 k-points) on 16 vCPUs (AMD EPYC), summing to 79 s.", "BoltzTraP2, band interpolation and Boltzmann transport, 3 runs (10 atoms, 3 bands): from 4 s (49 irreducible k-points) to 5 s (299 irreducible k-points) on 4 vCPUs (AMD EPYC), summing to 13 s.", "Together these used 23 vCPU-minutes."]}}